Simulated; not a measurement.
{"formula": "ScIrF6", "space_group": "R-3", "property": "effective masses", "method": {"name": "r²SCAN without spin–orbit coupling or phonons, as the bare bands' conductivity masses, averaged over each edge's carriers at 300 K", "program": "The DFT code and BoltzTraP2 26.3.1"}, "notes": ["A carrier's mass is the harmonic mean over directions.", "The distance to the next band is the least at one k-point, among the states within 0.1 eV of the edge.", "Spin–orbit coupling on its heavy atoms can change the masses markedly.", "Spin–orbit coupling splits a degenerate valence top, and can make the holes' density-of-states mass lighter.", "Coordinates of k are in the reciprocal axes of the conventional cell.", "The remaining notes are on the crystal's structure and ground state.", "In our tests on compounds of Rh, Ir, Pd, Pt or Au with oxygen or a halogen, the gap in r²SCAN was typically 30 to 50% narrower than HSE06's, which may itself be too wide.", "With spin–orbit coupling a gap in r²SCAN is usually too narrow, so it needn't be nearer the real one than the gap without."], "caution": "Some of these results are doubtful; see the notes after them.", "values": {"electron_mass_mₑ": 1.5, "electron_masses_by_direction_mₑ": {"in the ab plane": 1.6, "along c": 1.4}, "electron_density_of_states_mass_mₑ": 9.1, "effective_density_of_conduction_states_at_300_K_per_cm3": 6.9e+20, "conduction_bottom_at": "near k = (0, 0.23, 0.44)", "distance_to_the_next_conduction_band_eV": 0.0, "hole_mass_mₑ": 12, "hole_masses_by_direction_mₑ": {"in the ab plane": 18, "along c": 7.0}, "hole_density_of_states_mass_mₑ": 21, "effective_density_of_valence_states_at_300_K_per_cm3": 2.4e+21, "valence_top_at": "zone-boundary point k = (0, 0, 1.5)", "distance_to_the_next_valence_band_eV": 0.0}, "structure": {"cell": {"a": 5.144, "c": 14.101}, "sites": [["Sc", "3a", 0, 0, 0], ["Ir", "3b", 0, 0, 0.5], ["F", "18f", 0.0029, 0.3694, 0.2502]], "relaxed_in": "r²SCAN", "starting_structure": "a calculated one from the Alexandria database"}, "ground_state": {"method": "r²SCAN", "program": "dft", "energy_above_hull_meV_per_atom": 20, "magnetic_order": "none"}, "notes_on_the_results": {"notes": ["The conduction band comes within 0.02 eV of its bottom at a point near k = (0, 0.29, 0.57) too.", "Two bands meet at the valence top.", "HSE06 puts the conduction bottom at zone-boundary point k = (0, 0.5, 1), so the electrons' masses may differ from these.", "With spin–orbit coupling the conduction bottom is at Γ, so the electrons' masses may differ from these."], "on_the_method": {"known_error": "We have no test on bands as narrow as its holes', whose masses depend strongly on the functional, and whose real carriers often hop as small polarons."}}, "run_times": {"this_property": ["r²SCAN single point with band energies, 2 runs (8 atoms, 98 k-points): 5 s (bands at 1 k-point) and 7 s (bands at 78 k-points) on 4 vCPUs (AMD EPYC).", "r²SCAN single point with band energies, 4 runs (8 atoms, 98 k-points): from 7 s (bands at 291 k-points) to 12 s (bands at 320 k-points) on 16 vCPUs (AMD EPYC), summing to 33 s.", "BoltzTraP2, band interpolation and Boltzmann transport (8 atoms, 5 bands, 590 irreducible k-points): 10 s on 4 vCPUs (Intel Xeon).", "Together these used 10 vCPU-minutes."]}}